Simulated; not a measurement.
{"formula": "Rb4NaMg3F12", "space_group": "Im-3m", "property": "orbital make-up of the electronic states", "method": {"name": "r²SCAN, with Löwdin's projections of the states", "program": "our DFT code", "known_error": "In our tests on 61 crystals, our DFT code and VASP agreed within 0.05 eV on a centre and 1 point on a share nine times in ten, but another choice of orbitals often changes a share by 10 to 60% of itself, and typically moves a centre by 0.1 eV, or by 0.3 for an early metal's d and 0.7 for a metal's p."}, "notes": ["Our DFT code projects the states on free atoms' orbitals, made orthogonal by Löwdin's method, and our own script averages over energy, so counts and shares are approximate.", "A shell's centre is the mean energy of the middle 80% of its filled states, over all its element's atoms, and its marks are the means around their 10% and 90% points. Its count includes its share of the bonds, so a formally empty shell has one too.", "What a shell has below the lowest energy that is counted, as in the 2s bands of N, O and F, is left out, so its count can be short.", "Energies are from the Fermi level, and states are counted down to −12 eV, or −17 for Rb 4p. A shell may have gaps between its marks, so its centre is a mean and needn't be a level. Weight in a distant band can pull a mark far out, and the centre too.", "Densities of states are of both spins, and are converged to about 5%, except beside narrow peaks and in dips. Those at the Fermi level are averaged over about 0.1 eV, so beside a steep edge they take in its tail.", "The empty d shell of Rb isn't projected on, though those of Ca, Sr and Ba are. So the other atoms' figures take in part of that weight, and can read up to about a fifth higher than they would beside one of those three.", "The rest of the states lies in shells that aren't named, such as most elements' outer s, or in no orbital, as between the atoms. Most metals' empty p shells aren't projected on, so their neighbours' counts and shares take in part of that weight.", "These states are calculated without spin–orbit coupling, which would split Rb 4p.", "The remaining notes are on the crystal's structure and ground state.", "Without a U, r²SCAN can turn an insulating oxide or halide with moments into a metal.", "r²SCAN can give a metal moments that are too large, or that the real one lacks, and can choose the wrong order."], "caution": "The crystal's structure or ground state is in some doubt; see the notes after the results.", "values": {"filled_shells": {"Rb 4p": {"electrons_per_atom": 6.0, "centre_eV": -6.37, "lower_mark_eV": -6.6, "upper_mark_eV": -5.8}, "F 2p": {"electrons_per_atom": 5.8, "centre_eV": -0.97, "lower_mark_eV": -2.2, "upper_mark_eV": -0.2}}, "states_at_the_fermi_level_per_eV_per_atom": 0.66, "mean_states_per_eV_per_atom_in_ranges_from_the_fermi_level": {"−1.5 to 0 eV": 1.82, "−0.3 to 0 eV": 1.62, "0 to 0.3 eV": 0.17, "0 to 1.5 eV": 0.034}, "shares_at_the_fermi_level_percent": {"F 2p": 99, "the rest": 1}, "states_at_the_fermi_level_per_eV_per_atom_of_its_element": {"F 2p": 1.08}}, "structure": {"cell": {"a": 8.288}, "sites": [["Rb", "8c", 0.25, 0.25, 0.25], ["Na", "2a", 0, 0, 0], ["Mg", "6b", 0, 0.5, 0.5], ["F", "12d", 0.25, 0, 0.5], ["F", "12e", 0.2686, 0, 0]], "relaxed_in": "r²SCAN", "starting_structure": "a calculated one from the Alexandria database"}, "ground_state": {"method": "r²SCAN", "program": "our DFT code", "energy_above_hull_meV_per_atom": 25, "magnetic_order": "ferromagnetic", "kind_of_order_is_decided_in_this_method": false}, "notes_on_the_results": {"notes": ["Within 1.5 eV of the Fermi level the density of states, per eV and atom and averaged over about 0.1 eV, is highest (2.46) at −0.45 eV. It stays above half of that from −1.53 to −0.08 eV, which reaches beyond those 1.5 eV. Within 1.5 eV of the Fermi level it is lowest (0.000) at the upper end of that range.", "The remaining notes are on the crystal's structure and ground state.", "The magnetic order is undecided, since the lowest states are too close to rank with confidence.", "The ground state's Fermi level lies less than 0.1 eV below a gap of about 8.2 eV, with 1 hole between them for every 20 atoms. A functional without exact exchange, or a high symmetry, can spread out a carrier that the real crystal traps."]}, "run_times": {"this_property": ["Our DFT code, r²SCAN single point with density of states (20 atoms, 6×6×6 k-mesh, 11×11×11 k-mesh for the density of states, spin-polarised): 36 s on 16 vCPUs (Intel Xeon)."]}}